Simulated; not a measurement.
{"material": "Au₃In on Si(111)", "family": "metallic compounds on silicon and germanium", "design": {"semiconductor": "Si", "face": "(111)", "contact": "Au3In"}, "name": "Au₃In on Si(111)", "semiconductor": "Si", "semiconductor_face": "(111)", "contact": "Au3In", "contact_structure": "relaxed from COD 1510500", "contact_space_group": "Pmmn", "spin": "none, so any magnetic order is left out", "terminating_element": null, "segregated_element": null, "method": "Periodic cells of alternating semiconductor and contact, each with two interfaces and its own orientation of the contact, which takes the strain. The learned potential PET-MAD chose each cell's endings and arrangement. Our DFT code then relaxed all but the semiconductor's middle in r²SCAN (PAW, 480 eV). A barrier joins r²SCAN's Fermi level to the bulk's HSE06 band edges through the electrostatic potential in that middle, with spin–orbit coupling in the valence edge. It and the interface energy are means of the cell's two interfaces. The interface energy is against the bulk semiconductor and the strained contact, whose strain energy is the learned potential's, at the chemical potentials given, which are in the middle of any range that is left free, and against the pure element for any added atoms. That with no reservoir has each cell at the potentials that favour it least, of those that the two crystals allow. A relaxation has settled once its forces are under 0.12 eV/Å and the next step promises under 0.03 eV, or once they are under 0.35 eV/Å and two steps have gained under 0.03 eV.", "check_against_measurements": {"summary": "This method failed its comparison with measurements on such contacts. Against published barriers of 12 compound contacts on Si and Ge, half of them sputtered nitrides and most with one reading, it was 0.30 eV off (root mean square). The difference between two contacts was 0.36 eV off, which is worse than the 0.26 eV of predicting none, and had the right sign in only 7 of 18 pairs that differ by 0.2 eV or more. Three of the nitrides, including the worst miss, had an amorphous layer at the interface, which the calculation lacks, but it fails without them too. SiGe and interface energies are unchecked. So these values are this method's, and aren't known to be a real contact's.", "properties": {}}, "notes": ["every interface is clean and at 0 K; the search lets the outer 3 to 4 Å of each crystal mix, which for a reactive metal can take up most or all of the contact, as that may be only 11 Å thick", "the search is short and can miss the lowest arrangement, and the barriers have no image lowering or band bending", "the k-mesh is shifted to leave out the zone's centre, so states at a band's very edge aren't sampled; a negative barrier means that the Fermi level lies in the band, and its size is rough", "VASP supplied the band edges' small steps from the k-mesh to the true extrema, and the spin–orbit shift"], "caution": "Some of these results are doubtful; see the notes after them.", "electron_barrier_eV": 0.78, "hole_barrier_eV": 0.34, "hse06_band_gap_eV": 1.12, "interface_energy_J_per_m2": 0.32, "interface_energy_with_no_reservoir_J_per_m2": 0.41, "values_are": "means over the cells", "cells_without_a_result": 0, "barrier_standard_error_eV": 0.07, "barrier_standard_error_is": "from the 0.14 eV by which such a contact's cells usually scatter", "chemical_potentials_against_the_elements_eV": {"Si": 0.0, "Au": -0.1, "In": -0.29}, "cells": [{"contact_face": "(100)", "contact_strains_percent": [-3.1, -4.3], "area_angstrom2": 115.3, "formula": "Au63In24Si144", "electron_barrier_eV": 0.77, "hole_barrier_eV": 0.35, "interface_energy_J_per_m2": 0.3, "k_mesh": [4, 4, 1], "largest_force_eV_per_angstrom": 0.054, "relaxation_settled": true, "thickest_mixed_layer_angstrom": 0.0, "contact_atoms": 87, "contact_atoms_over_3.6_angstrom_from_the_semiconductors": 64, "structure_from_the_learned_potential": {"lattice_angstrom": [[11.539, 0.0, 0.0], [-5.77, 9.993, 0.0], [4.976, -2.348, 40.31]], "species": ["In", "Au", "Au", "Au", "Au", "Au", "In", "Au", "In", "Au", "In", "Au", "Au", "Au", "Au", "Au", "In", "Au", "In", "In", "Au", "Au", "Au", "In", "Au", "Au", "Au", "Si", "Si", "Si", "Si", "Si", "Si", "Si", "Si", "Si", "Si", "Si", "Si", "Si", "Si", "Si", "Si", "Si", "Si", "Si", "Si", "Si", "Si", "Si", "Si", "Si", "Si", "Si", "Si", "Si", "Si", "Si", "Si", "Si", "Si", "Si", "Si", "Si", "Si", "Si", "Si", "Si", "Si", "Si", "Si", "Si", "Si", "Si", "Si", "Si", "Si", "Si", "Si", "Si", "Si", "Si", "Si", "Si", "Si", "Si", "Si", "Si", "Si", "Si", "Si", "Si", "Si", "Si", "Si", "Si", "Si", "Si", "Si", "Si", "Si", "Si", "Si", "Si", "Si", "Si", "Si", "Si", "Si", "Si", "Si", "Si", "Si", "Si", "Si", "Si", "Si", "Si", "Si", "Si", "Si", "Si", "Si", "Si", "Si", "Si", "Si", "Si", "Si", "Si", "Si", "Si", "Si", "Si", "Si", "Si", "Si", "Si", "Si", "Si", "Si", "Si", "Si", "Si", "Si", "Si", "Si", "Si", "Si", "Si", "Si", "Si", "Si", "Si", "Si", "Si", "Si", "Si", "Si", "Si", "Si", "Si", "Si", "Si", "Si", "Si", "Si", "Si", "Si", "Si", "Si", "Au", "Au", "Au", "Au", "In", "Au", "In", "Au", "Au", "Au", "In", "In", "Au", "Au", "Au", "Au", "Au", "Au", "In", "Au", "Au", "Au", "In", "Au", "In", "Au", "Au", "In", "In", "In", "In", "In", "Au", "Au", "Au", "Au", "Au", "Au", "Au", "Au", "Au", "Au", "Au", "Au", "In", "In", "In", "In", "Au", "Au", "Au", "Au", "Au", "Au", "Au", "Au", "Au", "Au", "Au", "Au"], "cartesian_positions_angstrom": [[5.622, 5.421, -16.558], [4.219, 2.9, -16.407], [2.767, 5.381, -16.394], [-1.528, 2.847, -16.352], [7.074, 2.866, -16.356], [-3.121, 5.392, -16.211], [-0.096, 0.351, -16.222], [4.21, 7.879, -16.226], [5.627, 0.424, -16.172], [1.369, 2.872, -16.229], [-0.119, 5.309, -16.151], [8.563, 0.394, -16.185], [1.315, 7.827, -16.146], [-1.583, 7.805, -16.095], [2.739, 0.412, -16.151], [-4.528, 7.868, -15.827], [8.698, 3.628, -13.934], [-0.18, 2.426, -13.892], [2.957, 8.794, -13.87], [3.89, 4.459, -13.887], [3.912, 1.702, -13.815], [6.344, 5.848, -13.831], [1.639, 6.094, -13.781], [-2.954, 8.948, -13.77], [7.139, 1.399, -13.756], [-1.7, 6.147, -13.725], [-0.028, 8.718, -13.721], [-0.019, 2.25, -11.537], [7.662, 2.181, -11.468], [5.82, 5.556, -11.49], [3.846, 2.178, -11.467], [1.926, 5.586, -11.449], [-1.884, 5.592, -11.394], [3.832, 8.87, -11.384], [0.004, 8.878, -11.338], [-3.807, 8.882, -11.316], [0.001, 0.039, -10.703], [1.913, 3.33, -10.698], [9.611, 3.327, -10.654], [5.764, 3.326, -10.665], [3.88, 6.642, -10.639], [-3.824, 6.653, -10.585], [1.931, 9.987, -10.555], [0.029, 6.662, -10.54], [-1.902, 10.004, -10.52], [5.773, 10.0, -8.304], [1.927, 3.335, -8.306], [9.609, 3.334, -8.276], [5.771, 3.338, -8.284], [3.865, 6.653, -8.268], [7.698, 6.661, -8.23], [1.932, 9.998, -8.212], [0.015, 6.657, -8.202], [-1.911, 10.004, -8.191], [3.846, 4.435, -7.472], [1.916, 1.124, -7.471], [9.631, 1.117, -7.466], [0.005, 4.426, -7.468], [5.773, 7.784, -7.47], [7.69, 4.438, -7.463], [1.945, 7.768, -7.455], [5.781, 1.13, -7.449], [-1.916, 7.772, -7.446], [7.693, 4.442, -5.104], [5.77, 7.773, -5.104], [9.616, 1.11, -5.104], [0.0, 4.442, -5.104], [-1.923, 7.773, -5.104], [1.923, 1.11, -5.104], [3.846, 4.442, -5.104], [1.923, 7.773, -5.104], [5.77, 1.11, -5.104], [-1.923, 5.552, -4.318], [-3.846, 8.883, -4.318], [0.0, 2.221, -4.318], [1.923, 5.552, -4.318], [0.0, 8.883, -4.318], [3.846, 2.221, -4.318], [5.77, 5.552, -4.318], [3.846, 8.883, -4.318], [7.693, 2.221, -4.318], [-1.923, 5.552, -1.963], [-3.846, 8.883, -1.963], [0.0, 2.221, -1.963], [1.923, 5.552, -1.963], [0.0, 8.883, -1.963], [3.846, 2.221, -1.963], [5.77, 5.552, -1.963], [3.846, 8.883, -1.963], [7.693, 2.221, -1.963], [0.0, 6.662, -1.178], [-1.923, 9.993, -1.178], [1.923, 3.331, -1.178], [3.846, 6.662, -1.178], [1.923, 9.993, -1.178], [5.77, 3.331, -1.178], [-3.846, 6.662, -1.178], [0.0, 0.0, -1.178], [-1.923, 3.331, -1.178], [0.0, 6.662, 1.178], [-1.923, 9.993, 1.178], [1.923, 3.331, 1.178], [3.846, 6.662, 1.178], [1.923, 9.993, 1.178], [5.77, 3.331, 1.178], [-3.846, 6.662, 1.178], [5.77, 9.993, 1.178], [-1.923, 3.331, 1.178], [1.923, 7.773, 1.963], [5.77, 1.11, 1.963], [3.846, 4.442, 1.963], [5.77, 7.773, 1.963], [9.616, 1.11, 1.963], [7.693, 4.442, 1.963], [-1.923, 7.773, 1.963], [1.923, 1.11, 1.963], [0.0, 4.442, 1.963], [1.923, 7.773, 4.318], [5.77, 1.11, 4.318], [3.846, 4.442, 4.318], [5.77, 7.773, 4.318], [9.616, 1.11, 4.318], [7.693, 4.442, 4.318], [-1.923, 7.773, 4.318], [1.923, 1.11, 4.318], [0.0, 4.442, 4.318], [3.846, 8.883, 5.104], [7.693, 2.221, 5.104], [5.77, 5.552, 5.104], [-3.846, 8.883, 5.104], [0.0, 2.221, 5.104], [-1.923, 5.552, 5.104], [0.0, 8.883, 5.104], [3.846, 2.221, 5.104], [1.923, 5.552, 5.104], [3.844, 8.882, 7.452], [-0.011, 8.882, 7.452], [-3.852, 8.885, 7.459], [5.761, 5.531, 7.461], [-1.93, 5.533, 7.462], [1.913, 5.535, 7.468], [7.687, 2.232, 7.472], [3.836, 2.231, 7.476], [-0.002, 2.23, 7.476], [7.685, 6.655, 8.215], [7.686, 0.001, 8.212], [3.841, 6.655, 8.219], [-0.012, 6.657, 8.229], [3.84, 0.006, 8.243], [-0.005, 0.005, 8.242], [9.614, 3.323, 8.3], [5.76, 3.321, 8.303], [1.917, 3.326, 8.322], [3.846, 6.652, 10.564], [1.918, 9.973, 10.554], [7.681, 6.597, 10.574], [-0.015, 6.656, 10.578], [3.843, 0.014, 10.602], [11.53, 0.015, 10.6], [9.607, 3.323, 10.688], [5.763, 3.322, 10.693], [1.92, 3.347, 10.721], [5.79, 7.783, 11.34], [-1.971, 7.786, 11.354], [1.921, 7.759, 11.364], [5.788, 1.063, 11.448], [9.587, 1.066, 11.443], [1.917, 1.076, 11.476], [3.853, 4.483, 11.504], [-0.019, 4.477, 11.496], [7.685, 4.429, 11.493], [-3.771, 7.599, 13.366], [1.96, 7.919, 13.754], [6.151, 0.51, 13.768], [9.269, 0.531, 13.768], [4.829, 7.702, 13.824], [1.937, 0.43, 13.835], [-0.905, 7.746, 13.833], [-0.024, 5.013, 13.84], [3.856, 4.996, 13.855], [7.692, 4.632, 13.838], [-0.155, 2.284, 13.903], [4.041, 2.271, 13.927], [6.297, 8.87, 15.966], [-2.373, 8.885, 16.018], [6.273, 3.845, 16.191], [3.404, 8.865, 16.166], [9.185, 3.842, 16.15], [0.527, 8.876, 16.186], [7.727, 1.426, 16.118], [-0.936, 6.3, 16.262], [4.852, 6.293, 16.273], [0.53, 3.809, 16.391], [7.726, 6.36, 16.139], [3.39, 3.814, 16.433], [1.96, 6.269, 16.238], [10.6, 1.328, 16.463], [4.866, 1.344, 16.482], [1.956, 1.316, 16.581], [4.855, 7.991, 18.777], [-0.928, 7.993, 18.76], [-0.94, 3.039, 18.874], [4.88, 3.041, 18.952], [1.966, 7.959, 18.735], [-3.808, 7.981, 18.703], [7.73, 2.979, 18.834], [2.001, 3.007, 18.998], [9.141, 0.464, 18.836], [3.415, 0.451, 18.96], [-2.383, 5.507, 18.785], [3.422, 5.527, 19.017], [6.312, 0.463, 18.866], [0.523, 0.46, 18.956], [6.299, 5.509, 18.843], [0.544, 5.521, 18.912], [7.69, 1.355, 21.389], [1.962, 1.359, 21.501], [7.709, 6.396, 21.406], [1.934, 6.378, 21.642], [3.383, 8.839, 21.392], [-2.359, 8.839, 21.46], [9.139, 3.926, 21.364], [3.406, 3.903, 21.608], [0.507, 8.854, 21.448], [6.262, 8.842, 21.438], [6.254, 3.918, 21.484], [0.53, 3.903, 21.42], [10.584, 1.379, 21.358], [4.84, 1.407, 21.444], [-0.92, 6.381, 21.474], [4.832, 6.401, 21.686]]}, "structure_relaxed_in_r2scan": {"lattice_angstrom": [[11.539, 0.0, 0.0], [-5.77, 9.993, 0.0], [5.036, -2.357, 40.219]], "species": ["In", "Au", "Au", "Au", "Au", "Au", "In", "Au", "In", "Au", "In", "Au", "Au", "Au", "Au", "Au", "In", "Au", "In", "In", "Au", "Au", "Au", "In", "Au", "Au", "Au", "Si", "Si", "Si", "Si", "Si", "Si", "Si", "Si", "Si", "Si", "Si", "Si", "Si", "Si", "Si", "Si", "Si", "Si", "Si", "Si", "Si", "Si", "Si", "Si", "Si", "Si", "Si", "Si", "Si", "Si", "Si", "Si", "Si", "Si", "Si", "Si", "Si", "Si", "Si", "Si", "Si", "Si", "Si", "Si", "Si", "Si", "Si", "Si", "Si", "Si", "Si", "Si", "Si", "Si", "Si", "Si", "Si", "Si", "Si", "Si", "Si", "Si", "Si", "Si", "Si", "Si", "Si", "Si", "Si", "Si", "Si", "Si", "Si", "Si", "Si", "Si", "Si", "Si", "Si", "Si", "Si", "Si", "Si", "Si", "Si", "Si", "Si", "Si", "Si", "Si", "Si", "Si", "Si", "Si", "Si", "Si", "Si", "Si", "Si", "Si", "Si", "Si", "Si", "Si", "Si", "Si", "Si", "Si", "Si", "Si", "Si", "Si", "Si", "Si", "Si", "Si", "Si", "Si", "Si", "Si", "Si", "Si", "Si", "Si", "Si", "Si", "Si", "Si", "Si", "Si", "Si", "Si", "Si", "Si", "Si", "Si", "Si", "Si", "Si", "Si", "Si", "Si", "Si", "Si", "Au", "Au", "Au", "Au", "In", "Au", "In", "Au", "Au", "Au", "In", "In", "Au", "Au", "Au", "Au", "Au", "Au", "In", "Au", "Au", "Au", "In", "Au", "In", "Au", "Au", "In", "In", "In", "In", "In", "Au", "Au", "Au", "Au", "Au", "Au", "Au", "Au", "Au", "Au", "Au", "Au", "In", "In", "In", "In", "Au", "Au", "Au", "Au", "Au", "Au", "Au", "Au", "Au", "Au", "Au", "Au"], "cartesian_positions_angstrom": [[5.639, 5.432, -16.568], [4.227, 2.891, -16.398], [2.768, 5.401, -16.41], [-1.51, 2.896, -16.331], [7.083, 2.865, -16.281], [-3.12, 5.39, -16.156], [-0.07, 0.367, -16.198], [4.236, 7.908, -16.153], [5.652, 0.41, -16.13], [1.36, 2.88, -16.192], [-0.099, 5.334, -16.171], [8.621, 0.435, -16.119], [1.348, 7.842, -16.094], [-1.575, 7.799, -16.038], [2.754, 0.406, -16.126], [-4.515, 7.872, -15.751], [8.73, 3.631, -13.88], [-0.188, 2.385, -13.882], [2.932, 8.792, -13.839], [3.874, 4.432, -13.932], [3.93, 1.702, -13.802], [6.319, 5.819, -13.823], [1.66, 6.072, -13.784], [-2.918, 8.961, -13.728], [7.146, 1.403, -13.714], [-1.701, 6.161, -13.701], [-0.021, 8.704, -13.707], [-0.036, 2.255, -11.53], [7.644, 2.172, -11.43], [5.815, 5.556, -11.477], [3.832, 2.164, -11.451], [1.902, 5.586, -11.439], [-1.888, 5.59, -11.377], [3.821, 8.871, -11.376], [-0.013, 8.878, -11.325], [-3.825, 8.887, -11.302], [-0.015, 0.044, -10.708], [1.906, 3.33, -10.707], [9.594, 3.329, -10.656], [5.743, 3.328, -10.667], [3.863, 6.637, -10.653], [-3.831, 6.654, -10.591], [1.92, 9.978, -10.548], [0.016, 6.664, -10.533], [-1.916, 9.998, -10.515], [5.764, 9.999, -8.31], [1.92, 3.332, -8.313], [9.603, 3.334, -8.278], [5.764, 3.336, -8.286], [3.863, 6.649, -8.275], [7.692, 6.659, -8.233], [1.928, 9.991, -8.204], [0.011, 6.654, -8.196], [-1.917, 9.998, -8.185], [3.839, 4.433, -7.478], [1.908, 1.12, -7.475], [9.627, 1.117, -7.468], [0.001, 4.423, -7.469], [5.768, 7.784, -7.475], [7.684, 4.436, -7.466], [1.944, 7.762, -7.455], [5.777, 1.127, -7.452], [-1.921, 7.767, -7.448], [7.693, 4.442, -5.104], [5.77, 7.773, -5.104], [9.616, 1.11, -5.104], [0.0, 4.442, -5.104], [-1.923, 7.773, -5.104], [1.923, 1.11, -5.104], [3.846, 4.442, -5.104], [1.923, 7.773, -5.104], [5.77, 1.11, -5.104], [-1.923, 5.552, -4.318], [-3.846, 8.883, -4.318], [0.0, 2.221, -4.318], [1.923, 5.552, -4.318], [0.0, 8.883, -4.318], [3.846, 2.221, -4.318], [5.77, 5.552, -4.318], [3.846, 8.883, -4.318], [7.693, 2.221, -4.318], [-1.923, 5.552, -1.963], [-3.846, 8.883, -1.963], [0.0, 2.221, -1.963], [1.923, 5.552, -1.963], [0.0, 8.883, -1.963], [3.846, 2.221, -1.963], [5.77, 5.552, -1.963], [3.846, 8.883, -1.963], [7.693, 2.221, -1.963], [0.0, 6.662, -1.178], [-1.923, 9.993, -1.178], [1.923, 3.331, -1.178], [3.846, 6.662, -1.178], [1.923, 9.993, -1.178], [5.77, 3.331, -1.178], [-3.846, 6.662, -1.178], [0.0, 0.0, -1.178], [-1.923, 3.331, -1.178], [0.0, 6.662, 1.178], [-1.923, 9.993, 1.178], [1.923, 3.331, 1.178], [3.846, 6.662, 1.178], [1.923, 9.993, 1.178], [5.77, 3.331, 1.178], [-3.846, 6.662, 1.178], [5.77, 9.993, 1.178], [-1.923, 3.331, 1.178], [1.923, 7.773, 1.963], [5.77, 1.11, 1.963], [3.846, 4.442, 1.963], [5.77, 7.773, 1.963], [9.616, 1.11, 1.963], [7.693, 4.442, 1.963], [-1.923, 7.773, 1.963], [1.923, 1.11, 1.963], [0.0, 4.442, 1.963], [1.923, 7.773, 4.318], [5.77, 1.11, 4.318], [3.846, 4.442, 4.318], [5.77, 7.773, 4.318], [9.616, 1.11, 4.318], [7.693, 4.442, 4.318], [-1.923, 7.773, 4.318], [1.923, 1.11, 4.318], [0.0, 4.442, 4.318], [3.846, 8.883, 5.104], [7.693, 2.221, 5.104], [5.77, 5.552, 5.104], [-3.846, 8.883, 5.104], [0.0, 2.221, 5.104], [-1.923, 5.552, 5.104], [0.0, 8.883, 5.104], [3.846, 2.221, 5.104], [1.923, 5.552, 5.104], [3.848, 8.888, 7.454], [-0.006, 8.887, 7.454], [-3.848, 8.89, 7.461], [5.764, 5.532, 7.462], [-1.922, 5.533, 7.463], [1.92, 5.537, 7.472], [7.689, 2.236, 7.473], [3.838, 2.235, 7.481], [0.002, 2.234, 7.481], [7.689, 6.658, 8.205], [7.69, 0.007, 8.215], [3.847, 6.664, 8.219], [-0.006, 6.664, 8.227], [3.844, 0.01, 8.248], [-0.001, 0.01, 8.25], [9.614, 3.323, 8.307], [5.762, 3.323, 8.311], [1.92, 3.33, 8.331], [3.847, 6.666, 10.566], [1.922, 9.979, 10.559], [7.688, 6.602, 10.558], [-0.009, 6.662, 10.579], [3.857, 0.023, 10.611], [11.532, 0.028, 10.614], [9.606, 3.326, 10.695], [5.76, 3.331, 10.703], [1.919, 3.363, 10.737], [5.802, 7.787, 11.322], [-1.967, 7.784, 11.336], [1.92, 7.768, 11.362], [5.801, 1.074, 11.442], [9.584, 1.072, 11.444], [1.928, 1.089, 11.463], [3.857, 4.505, 11.497], [-0.031, 4.49, 11.489], [7.684, 4.444, 11.49], [-3.782, 7.641, 13.322], [1.966, 7.98, 13.745], [6.1, 0.501, 13.764], [9.327, 0.504, 13.773], [4.786, 7.664, 13.798], [1.965, 0.449, 13.818], [-0.863, 7.702, 13.807], [-0.179, 4.966, 13.835], [3.886, 4.992, 13.85], [7.711, 4.677, 13.835], [-0.129, 2.26, 13.936], [4.043, 2.289, 13.971], [6.28, 8.859, 15.864], [-2.393, 8.891, 15.906], [6.272, 3.824, 16.123], [3.384, 8.871, 16.153], [9.156, 3.822, 16.103], [0.49, 8.878, 16.14], [7.712, 1.403, 16.129], [-0.981, 6.3, 16.26], [4.848, 6.296, 16.295], [0.517, 3.812, 16.383], [7.71, 6.362, 16.18], [3.374, 3.831, 16.432], [1.937, 6.27, 16.208], [10.59, 1.319, 16.469], [4.854, 1.348, 16.501], [1.94, 1.311, 16.621], [4.894, 7.99, 18.798], [-0.887, 7.989, 18.76], [-0.91, 3.028, 18.853], [4.924, 3.035, 18.921], [2.009, 7.941, 18.616], [-3.78, 7.975, 18.629], [7.781, 2.967, 18.798], [2.059, 3.008, 18.984], [9.176, 0.443, 18.838], [3.446, 0.423, 18.934], [-2.34, 5.495, 18.78], [3.452, 5.544, 19.039], [6.359, 0.454, 18.831], [0.548, 0.457, 18.957], [6.331, 5.501, 18.814], [0.566, 5.525, 18.881], [7.673, 1.352, 21.357], [1.945, 1.363, 21.457], [7.693, 6.4, 21.362], [1.912, 6.361, 21.576], [3.352, 8.808, 21.356], [-2.387, 8.835, 21.427], [9.124, 3.938, 21.336], [3.384, 3.897, 21.601], [0.484, 8.855, 21.399], [6.265, 8.838, 21.434], [6.235, 3.932, 21.431], [0.516, 3.898, 21.329], [10.563, 1.357, 21.319], [4.822, 1.406, 21.386], [-0.934, 6.386, 21.479], [4.821, 6.41, 21.725]]}}, {"contact_face": "(001)", "contact_strains_percent": [5.7, -4.3], "area_angstrom2": 115.3, "formula": "Au60In24Si144", "electron_barrier_eV": 0.82, "hole_barrier_eV": 0.29, "interface_energy_J_per_m2": 0.4, "rough_electron_barriers_at_the_semiconductors_upper_and_lower_faces_from_the_field_in_its_middle_eV": [0.77, 0.88], "k_mesh": [4, 4, 1], "largest_force_eV_per_angstrom": 0.045, "relaxation_settled": true, "thickest_mixed_layer_angstrom": 0.0, "contact_atoms": 84, "contact_atoms_over_3.6_angstrom_from_the_semiconductors": 61, "structure_from_the_learned_potential": {"lattice_angstrom": [[11.539, 0.0, 0.0], [-5.77, 9.993, 0.0], [0.259, 0.421, 39.974]], "species": ["Au", "Au", "Au", "Au", "Au", "Au", "In", "Au", "Au", "In", "Au", "In", "Au", "In", "In", "In", "In", "Au", "Au", "In", "Au", "Au", "Si", "Si", "Si", "Si", "Si", "Si", "Si", "Si", "Si", "Si", "Si", "Si", "Si", "Si", "Si", "Si", "Si", "Si", "Si", "Si", "Si", "Si", "Si", "Si", "Si", "Si", "Si", "Si", "Si", "Si", "Si", "Si", "Si", "Si", "Si", "Si", "Si", "Si", "Si", "Si", "Si", "Si", "Si", "Si", "Si", "Si", "Si", "Si", "Si", "Si", "Si", "Si", "Si", "Si", "Si", "Si", "Si", "Si", "Si", "Si", "Si", "Si", "Si", "Si", "Si", "Si", "Si", "Si", "Si", "Si", "Si", "Si", "Si", "Si", "Si", "Si", "Si", "Si", "Si", "Si", "Si", "Si", "Si", "Si", "Si", "Si", "Si", "Si", "Si", "Si", "Si", "Si", "Si", "Si", "Si", "Si", "Si", "Si", "Si", "Si", "Si", "Si", "Si", "Si", "Si", "Si", "Si", "Si", "Si", "Si", "Si", "Si", "Si", "Si", "Si", "Si", "Si", "Si", "Si", "Si", "Si", "Si", "Si", "Si", "Si", "Si", "Si", "Si", "Si", "Si", "Si", "Si", "Si", "Si", "Si", "Si", "Si", "Si", "Si", "Si", "Si", "Si", "Si", "Si", "Au", "Au", "Au", "Au", "Au", "Au", "Au", "Au", "Au", "Au", "In", "In", "In", "In", "Au", "In", "Au", "In", "Au", "Au", "In", "In", "Au", "Au", "Au", "Au", "Au", "Au", "Au", "Au", "Au", "Au", "Au", "Au", "Au", "Au", "Au", "Au", "In", "In", "In", "In", "Au", "Au", "Au", "Au", "Au", "Au", "Au", "Au", "In", "In", "In", "In", "Au", "Au", "Au", "Au", "Au", "Au", "Au", "Au"], "cartesian_positions_angstrom": [[6.899, 3.935, -16.207], [-1.684, 9.015, -16.198], [-1.83, 3.818, -16.159], [1.095, 3.606, -15.893], [3.954, 4.445, -15.97], [11.218, 0.338, -15.668], [8.34, 0.591, -15.705], [5.562, 7.224, -15.658], [2.352, 7.689, -15.573], [-3.184, 6.802, -15.44], [-0.178, 6.298, -15.427], [2.453, 1.073, -15.227], [5.678, 1.331, -15.325], [0.146, 8.786, -14.134], [2.082, 5.373, -14.015], [-0.589, 2.482, -13.941], [5.848, 5.026, -13.902], [-4.365, 8.839, -13.861], [7.754, 2.687, -13.831], [4.202, 8.687, -13.83], [3.868, 2.888, -13.738], [-2.004, 5.01, -13.695], [-3.857, 8.888, -11.53], [0.027, 8.882, -11.487], [7.728, 2.266, -11.472], [3.864, 2.259, -11.45], [-1.92, 5.535, -11.392], [1.944, 5.55, -11.399], [-0.035, 2.249, -11.366], [5.801, 5.53, -11.341], [3.874, 8.892, -11.307], [-1.922, 9.997, -10.733], [0.009, 6.672, -10.654], [-3.824, 6.697, -10.633], [7.689, 0.038, -10.664], [1.931, 3.328, -10.617], [-5.724, 10.008, -10.599], [3.866, 6.647, -10.592], [5.795, 3.306, -10.573], [9.604, 3.346, -10.521], [-1.916, 9.994, -8.324], [0.007, 6.673, -8.276], [-3.838, 6.675, -8.263], [1.922, 10.0, -8.28], [1.92, 3.33, -8.25], [-5.754, 10.005, -8.239], [3.858, 6.656, -8.235], [5.78, 3.323, -8.225], [9.617, 3.332, -8.19], [-1.915, 7.787, -7.475], [1.928, 7.779, -7.472], [5.767, 1.099, -7.468], [1.945, 1.11, -7.466], [5.78, 7.779, -7.461], [0.008, 4.455, -7.458], [9.617, 1.103, -7.456], [3.849, 4.434, -7.459], [7.692, 4.456, -7.451], [7.693, 4.442, -5.104], [5.77, 7.773, -5.104], [9.616, 1.11, -5.104], [0.0, 4.442, -5.104], [-1.923, 7.773, -5.104], [1.923, 1.11, -5.104], [3.846, 4.442, -5.104], [1.923, 7.773, -5.104], [5.77, 1.11, -5.104], [-1.923, 5.552, -4.318], [-3.846, 8.883, -4.318], [0.0, 2.221, -4.318], [1.923, 5.552, -4.318], [0.0, 8.883, -4.318], [3.846, 2.221, -4.318], [5.77, 5.552, -4.318], [3.846, 8.883, -4.318], [7.693, 2.221, -4.318], [-1.923, 5.552, -1.963], [-3.846, 8.883, -1.963], [0.0, 2.221, -1.963], [1.923, 5.552, -1.963], [0.0, 8.883, -1.963], [3.846, 2.221, -1.963], [5.77, 5.552, -1.963], [3.846, 8.883, -1.963], [7.693, 2.221, -1.963], [0.0, 6.662, -1.178], [-1.923, 9.993, -1.178], [1.923, 3.331, -1.178], [3.846, 6.662, -1.178], [1.923, 9.993, -1.178], [5.77, 3.331, -1.178], [-3.846, 6.662, -1.178], [0.0, 0.0, -1.178], [-1.923, 3.331, -1.178], [0.0, 6.662, 1.178], [-1.923, 9.993, 1.178], [1.923, 3.331, 1.178], [3.846, 6.662, 1.178], [1.923, 9.993, 1.178], [5.77, 3.331, 1.178], [-3.846, 6.662, 1.178], [5.77, 9.993, 1.178], [-1.923, 3.331, 1.178], [1.923, 7.773, 1.963], [5.77, 1.11, 1.963], [3.846, 4.442, 1.963], [5.77, 7.773, 1.963], [9.616, 1.11, 1.963], [7.693, 4.442, 1.963], [-1.923, 7.773, 1.963], [1.923, 1.11, 1.963], [0.0, 4.442, 1.963], [1.923, 7.773, 4.318], [5.77, 1.11, 4.318], [3.846, 4.442, 4.318], [5.77, 7.773, 4.318], [9.616, 1.11, 4.318], [7.693, 4.442, 4.318], [-1.923, 7.773, 4.318], [1.923, 1.11, 4.318], [0.0, 4.442, 4.318], [3.846, 8.883, 5.104], [7.693, 2.221, 5.104], [5.77, 5.552, 5.104], [-3.846, 8.883, 5.104], [0.0, 2.221, 5.104], [-1.923, 5.552, 5.104], [0.0, 8.883, 5.104], [3.846, 2.221, 5.104], [1.923, 5.552, 5.104], [3.827, 8.882, 7.453], [-3.842, 8.884, 7.452], [3.826, 2.228, 7.454], [7.699, 2.228, 7.455], [-0.007, 8.874, 7.462], [-0.008, 2.21, 7.465], [5.762, 5.57, 7.466], [1.912, 5.537, 7.476], [-1.927, 5.537, 7.475], [5.762, 3.33, 8.192], [5.762, 9.972, 8.218], [7.677, 0.011, 8.232], [3.848, 0.011, 8.231], [-0.008, 6.65, 8.27], [3.827, 6.672, 8.263], [-3.841, 6.673, 8.258], [1.899, 3.316, 8.294], [-1.914, 3.316, 8.297], [5.759, 3.339, 10.526], [5.759, 9.933, 10.568], [3.853, 0.029, 10.59], [7.664, 0.03, 10.591], [-0.01, 6.656, 10.641], [3.816, 6.684, 10.632], [-3.838, 6.684, 10.625], [1.887, 3.299, 10.691], [9.632, 3.297, 10.695], [3.851, 4.442, 11.338], [7.664, 4.444, 11.334], [5.758, 1.161, 11.437], [1.876, 7.82, 11.414], [-1.9, 7.817, 11.415], [1.886, 1.033, 11.42], [9.629, 1.03, 11.429], [5.76, 7.737, 11.469], [-0.009, 4.472, 11.569], [1.425, 8.789, 13.599], [-1.458, 8.857, 13.58], [1.447, 0.086, 13.63], [10.064, 0.092, 13.642], [1.389, 4.443, 13.717], [-1.363, 4.456, 13.723], [4.332, 4.449, 13.691], [7.153, 4.481, 13.68], [5.769, 1.44, 13.858], [5.788, 7.514, 13.893], [8.468, 2.109, 14.328], [-3.018, 6.825, 14.326], [3.065, 6.834, 14.376], [3.052, 2.073, 14.378], [2.899, 9.458, 16.129], [-0.005, 9.357, 16.048], [-2.893, 9.451, 16.11], [5.756, 9.545, 16.144], [8.69, 4.457, 16.205], [2.824, 4.445, 16.25], [0.007, 4.462, 16.241], [5.74, 4.46, 16.177], [1.427, 6.958, 16.828], [7.154, 7.017, 16.828], [7.141, 1.885, 16.827], [1.42, 1.94, 16.87], [-1.434, 6.955, 16.815], [4.359, 7.027, 16.901], [4.346, 1.892, 16.892], [10.099, 1.955, 16.806], [-1.434, 9.423, 18.674], [4.322, 9.422, 18.92], [4.292, 4.452, 18.743], [-1.45, 4.411, 18.762], [1.474, 9.413, 18.686], [-4.351, 9.429, 18.765], [7.195, 4.434, 18.683], [1.464, 4.399, 18.859], [-2.891, 6.946, 19.42], [2.869, 6.95, 19.493], [2.874, 1.897, 19.542], [8.632, 1.876, 19.426], [-0.018, 6.922, 19.403], [5.756, 6.924, 19.467], [5.724, 1.956, 19.438], [-0.017, 1.912, 19.441], [-2.924, 9.39, 21.312], [2.865, 9.469, 21.695], [2.823, 4.397, 21.531], [8.62, 4.396, 21.244], [0.039, 9.446, 21.247], [5.773, 9.354, 21.604], [5.651, 4.43, 21.316], [-0.012, 4.452, 21.37], [1.392, 6.963, 21.996], [7.221, 6.826, 21.987], [7.147, 1.95, 21.958], [1.453, 1.862, 22.11], [-1.441, 6.944, 22.031], [4.217, 6.963, 22.096], [4.304, 1.918, 22.174], [10.116, 1.955, 22.018]]}, "structure_relaxed_in_r2scan": {"lattice_angstrom": [[11.539, 0.0, 0.0], [-5.77, 9.993, 0.0], [0.26, 0.369, 39.922]], "species": ["Au", "Au", "Au", "Au", "Au", "Au", "In", "Au", "Au", "In", "Au", "In", "Au", "In", "In", "In", "In", "Au", "Au", "In", "Au", "Au", "Si", "Si", "Si", "Si", "Si", "Si", "Si", "Si", "Si", "Si", "Si", "Si", "Si", "Si", "Si", "Si", "Si", "Si", "Si", "Si", "Si", "Si", "Si", "Si", "Si", "Si", "Si", "Si", "Si", "Si", "Si", "Si", "Si", "Si", "Si", "Si", "Si", "Si", "Si", "Si", "Si", "Si", "Si", "Si", "Si", "Si", "Si", "Si", "Si", "Si", "Si", "Si", "Si", "Si", "Si", "Si", "Si", "Si", "Si", "Si", "Si", "Si", "Si", "Si", "Si", "Si", "Si", "Si", "Si", "Si", "Si", "Si", "Si", "Si", "Si", "Si", "Si", "Si", "Si", "Si", "Si", "Si", "Si", "Si", "Si", "Si", "Si", "Si", "Si", "Si", "Si", "Si", "Si", "Si", "Si", "Si", "Si", "Si", "Si", "Si", "Si", "Si", "Si", "Si", "Si", "Si", "Si", "Si", "Si", "Si", "Si", "Si", "Si", "Si", "Si", "Si", "Si", "Si", "Si", "Si", "Si", "Si", "Si", "Si", "Si", "Si", "Si", "Si", "Si", "Si", "Si", "Si", "Si", "Si", "Si", "Si", "Si", "Si", "Si", "Si", "Si", "Si", "Si", "Si", "Au", "Au", "Au", "Au", "Au", "Au", "Au", "Au", "Au", "Au", "In", "In", "In", "In", "Au", "In", "Au", "In", "Au", "Au", "In", "In", "Au", "Au", "Au", "Au", "Au", "Au", "Au", "Au", "Au", "Au", "Au", "Au", "Au", "Au", "Au", "Au", "In", "In", "In", "In", "Au", "Au", "Au", "Au", "Au", "Au", "Au", "Au", "In", "In", "In", "In", "Au", "Au", "Au", "Au", "Au", "Au", "Au", "Au"], "cartesian_positions_angstrom": [[6.97, 3.968, -16.177], [-1.637, 9.049, -16.2], [-1.75, 3.843, -16.168], [1.109, 3.575, -15.811], [3.985, 4.435, -15.929], [11.215, 0.365, -15.642], [8.36, 0.596, -15.734], [5.546, 7.279, -15.652], [2.296, 7.724, -15.588], [-3.19, 6.857, -15.424], [-0.162, 6.273, -15.427], [2.434, 1.056, -15.218], [5.691, 1.355, -15.313], [0.141, 8.79, -14.094], [2.121, 5.388, -13.997], [-0.663, 2.492, -13.883], [5.873, 5.058, -13.907], [-4.408, 8.85, -13.815], [7.763, 2.664, -13.815], [4.146, 8.691, -13.807], [3.864, 2.876, -13.699], [-2.026, 5.031, -13.691], [-3.868, 8.88, -11.502], [0.015, 8.877, -11.457], [7.73, 2.259, -11.451], [3.856, 2.235, -11.422], [-1.931, 5.533, -11.382], [1.944, 5.543, -11.387], [-0.046, 2.24, -11.326], [5.8, 5.519, -11.331], [3.865, 8.888, -11.28], [-1.935, 9.985, -10.712], [0.002, 6.661, -10.661], [-3.829, 6.691, -10.628], [7.681, 0.033, -10.66], [1.927, 3.32, -10.619], [-5.73, 9.998, -10.587], [3.866, 6.639, -10.598], [5.79, 3.293, -10.581], [9.593, 3.347, -10.511], [-1.92, 9.989, -8.314], [0.006, 6.662, -8.28], [-3.841, 6.664, -8.26], [1.92, 9.995, -8.277], [1.914, 3.324, -8.251], [-5.761, 10.002, -8.232], [3.856, 6.648, -8.237], [5.777, 3.313, -8.23], [9.611, 3.326, -8.185], [-1.916, 7.778, -7.48], [1.925, 7.772, -7.476], [5.764, 1.092, -7.469], [1.939, 1.105, -7.467], [5.778, 7.773, -7.464], [0.003, 4.448, -7.458], [9.611, 1.098, -7.454], [3.845, 4.426, -7.462], [7.686, 4.448, -7.45], [7.693, 4.442, -5.104], [5.77, 7.773, -5.104], [9.616, 1.11, -5.104], [0.0, 4.442, -5.104], [-1.923, 7.773, -5.104], [1.923, 1.11, -5.104], [3.846, 4.442, -5.104], [1.923, 7.773, -5.104], [5.77, 1.11, -5.104], [-1.923, 5.552, -4.318], [-3.846, 8.883, -4.318], [0.0, 2.221, -4.318], [1.923, 5.552, -4.318], [0.0, 8.883, -4.318], [3.846, 2.221, -4.318], [5.77, 5.552, -4.318], [3.846, 8.883, -4.318], [7.693, 2.221, -4.318], [-1.923, 5.552, -1.963], [-3.846, 8.883, -1.963], [0.0, 2.221, -1.963], [1.923, 5.552, -1.963], [0.0, 8.883, -1.963], [3.846, 2.221, -1.963], [5.77, 5.552, -1.963], [3.846, 8.883, -1.963], [7.693, 2.221, -1.963], [0.0, 6.662, -1.178], [-1.923, 9.993, -1.178], [1.923, 3.331, -1.178], [3.846, 6.662, -1.178], [1.923, 9.993, -1.178], [5.77, 3.331, -1.178], [-3.846, 6.662, -1.178], [0.0, 0.0, -1.178], [-1.923, 3.331, -1.178], [0.0, 6.662, 1.178], [-1.923, 9.993, 1.178], [1.923, 3.331, 1.178], [3.846, 6.662, 1.178], [1.923, 9.993, 1.178], [5.77, 3.331, 1.178], [-3.846, 6.662, 1.178], [5.77, 9.993, 1.178], [-1.923, 3.331, 1.178], [1.923, 7.773, 1.963], [5.77, 1.11, 1.963], [3.846, 4.442, 1.963], [5.77, 7.773, 1.963], [9.616, 1.11, 1.963], [7.693, 4.442, 1.963], [-1.923, 7.773, 1.963], [1.923, 1.11, 1.963], [0.0, 4.442, 1.963], [1.923, 7.773, 4.318], [5.77, 1.11, 4.318], [3.846, 4.442, 4.318], [5.77, 7.773, 4.318], [9.616, 1.11, 4.318], [7.693, 4.442, 4.318], [-1.923, 7.773, 4.318], [1.923, 1.11, 4.318], [0.0, 4.442, 4.318], [3.846, 8.883, 5.104], [7.693, 2.221, 5.104], [5.77, 5.552, 5.104], [-3.846, 8.883, 5.104], [0.0, 2.221, 5.104], [-1.923, 5.552, 5.104], [0.0, 8.883, 5.104], [3.846, 2.221, 5.104], [1.923, 5.552, 5.104], [3.83, 8.878, 7.452], [-3.835, 8.88, 7.453], [3.827, 2.232, 7.452], [7.706, 2.232, 7.453], [-0.003, 8.872, 7.467], [-0.003, 2.216, 7.463], [5.767, 5.573, 7.471], [1.917, 5.539, 7.482], [-1.921, 5.538, 7.482], [5.766, 3.331, 8.184], [5.765, 9.975, 8.2], [7.684, 0.016, 8.226], [3.851, 0.017, 8.228], [-0.002, 6.651, 8.28], [3.831, 6.672, 8.273], [-3.836, 6.673, 8.271], [1.904, 3.317, 8.298], [-1.909, 3.316, 8.3], [5.768, 3.36, 10.513], [5.769, 9.948, 10.545], [3.854, 0.042, 10.59], [7.681, 0.038, 10.585], [-0.002, 6.655, 10.655], [3.82, 6.688, 10.65], [-3.821, 6.691, 10.646], [1.891, 3.311, 10.696], [9.642, 3.31, 10.698], [3.858, 4.447, 11.335], [7.675, 4.45, 11.328], [5.772, 1.182, 11.392], [1.883, 7.831, 11.403], [-1.884, 7.834, 11.408], [1.884, 1.05, 11.406], [9.648, 1.043, 11.404], [5.77, 7.756, 11.45], [-0.001, 4.479, 11.571], [1.42, 8.75, 13.6], [-1.448, 8.755, 13.613], [1.449, 0.151, 13.625], [10.038, 0.132, 13.627], [1.392, 4.488, 13.718], [-1.375, 4.441, 13.717], [4.327, 4.476, 13.686], [7.158, 4.47, 13.665], [5.783, 1.328, 13.813], [5.777, 7.643, 13.873], [8.434, 2.118, 14.372], [-3.102, 6.818, 14.366], [3.087, 6.838, 14.384], [3.119, 2.089, 14.384], [2.925, 9.49, 16.147], [-0.007, 9.409, 16.07], [-2.902, 9.463, 16.097], [5.76, 9.548, 16.181], [8.695, 4.484, 16.178], [2.792, 4.448, 16.247], [0.001, 4.492, 16.275], [5.746, 4.463, 16.144], [1.437, 7.017, 16.824], [7.146, 7.039, 16.865], [7.136, 1.887, 16.86], [1.43, 1.942, 16.853], [-1.431, 6.994, 16.823], [4.351, 7.02, 16.873], [4.332, 1.885, 16.922], [10.108, 1.972, 16.765], [-1.45, 9.412, 18.701], [4.32, 9.398, 18.996], [4.311, 4.436, 18.699], [-1.469, 4.39, 18.741], [1.471, 9.394, 18.697], [-4.341, 9.396, 18.798], [7.184, 4.384, 18.634], [1.479, 4.354, 18.878], [-2.906, 6.904, 19.414], [2.87, 6.895, 19.463], [2.88, 1.885, 19.556], [8.641, 1.873, 19.419], [-0.024, 6.905, 19.373], [5.744, 6.895, 19.433], [5.729, 1.916, 19.442], [-0.011, 1.882, 19.368], [-2.942, 9.387, 21.334], [2.878, 9.465, 21.668], [2.806, 4.395, 21.555], [8.613, 4.407, 21.213], [0.043, 9.472, 21.247], [5.765, 9.325, 21.631], [5.65, 4.42, 21.286], [-0.016, 4.471, 21.297], [1.383, 6.989, 21.92], [7.215, 6.807, 21.972], [7.155, 1.979, 21.947], [1.441, 1.857, 22.067], [-1.452, 6.939, 22.0], [4.208, 6.915, 22.078], [4.293, 1.953, 22.174], [10.127, 1.953, 21.946]]}}, {"contact_face": "(101)", "contact_strains_percent": [-4.3, -4.8], "area_angstrom2": 76.9, "formula": "Au38In16Si96", "electron_barrier_eV": 0.77, "hole_barrier_eV": 0.35, "interface_energy_J_per_m2": 0.29, "k_mesh": [4, 2, 1], "largest_force_eV_per_angstrom": 0.053, "relaxation_settled": true, "thickest_mixed_layer_angstrom": 0.0, "contact_atoms": 54, "contact_atoms_over_3.6_angstrom_from_the_semiconductors": 40, "structure_from_the_learned_potential": {"lattice_angstrom": [[0.0, 6.662, 0.0], [-11.539, 0.0, 0.0], [0.997, 2.217, 39.444]], "species": ["Au", "Au", "Au", "Au", "Au", "Au", "Au", "Au", "In", "In", "Au", "Au", "In", "In", "Au", "Si", "Si", "Si", "Si", "Si", "Si", "Si", "Si", "Si", "Si", "Si", "Si", "Si", "Si", "Si", "Si", "Si", "Si", "Si", "Si", "Si", "Si", "Si", "Si", "Si", "Si", "Si", "Si", "Si", "Si", "Si", "Si", "Si", "Si", "Si", "Si", "Si", "Si", "Si", "Si", "Si", "Si", "Si", "Si", "Si", "Si", "Si", "Si", "Si", "Si", "Si", "Si", "Si", "Si", "Si", "Si", "Si", "Si", "Si", "Si", "Si", "Si", "Si", "Si", "Si", "Si", "Si", "Si", "Si", "Si", "Si", "Si", "Si", "Si", "Si", "Si", "Si", "Si", "Si", "Si", "Si", "Si", "Si", "Si", "Si", "Si", "Si", "Si", "Si", "Si", "Si", "Si", "Si", "Si", "Si", "Si", "Au", "In", "In", "Au", "Au", "In", "In", "Au", "Au", "Au", "Au", "Au", "Au", "Au", "Au", "In", "In", "Au", "Au", "Au", "Au", "In", "In", "Au", "Au", "Au", "Au", "Au", "Au", "Au", "Au", "In", "In", "Au", "Au", "Au", "Au", "In", "In"], "cartesian_positions_angstrom": [[-1.453, 3.682, -16.035], [-10.054, 3.673, -16.064], [-4.339, 3.86, -15.74], [-7.182, 3.86, -15.755], [-7.17, 0.618, -15.664], [-4.337, 0.592, -15.663], [-1.465, 0.695, -15.657], [-10.06, 0.706, -15.649], [-11.529, 5.39, -14.188], [-5.772, 5.546, -13.974], [-8.811, 5.318, -13.818], [-2.713, 5.324, -13.81], [-8.494, 2.288, -13.861], [-3.022, 2.28, -13.862], [-11.525, 2.435, -13.81], [-1.964, 5.516, -11.495], [-9.55, 5.516, -11.498], [-11.528, 2.241, -11.445], [-5.758, 5.576, -11.372], [-3.786, 2.212, -11.355], [-7.73, 2.213, -11.353], [-11.527, 6.643, -10.732], [-5.758, 3.328, -10.67], [-3.819, 6.654, -10.59], [-7.697, 6.654, -10.59], [-1.888, 3.341, -10.562], [-9.63, 3.342, -10.562], [-11.531, 6.652, -8.325], [-5.761, 3.323, -8.284], [-7.694, 6.66, -8.235], [-3.834, 6.664, -8.234], [-9.617, 3.341, -8.22], [-1.911, 3.339, -8.219], [-9.625, 1.107, -7.47], [-1.9, 1.106, -7.47], [-5.765, 1.11, -7.462], [-7.678, 4.435, -7.461], [-3.847, 4.439, -7.461], [-11.534, 4.457, -7.452], [-5.77, 1.11, -5.104], [-7.693, 4.442, -5.104], [-1.923, 1.11, -5.104], [-3.846, 4.442, -5.104], [-9.616, 1.11, -5.104], [0.0, 4.442, -5.104], [-3.846, 2.221, -4.318], [-5.77, 5.552, -4.318], [0.0, 2.221, -4.318], [-1.923, 5.552, -4.318], [-7.693, 2.221, -4.318], [-9.616, 5.552, -4.318], [-3.846, 2.221, -1.963], [-5.77, 5.552, -1.963], [0.0, 2.221, -1.963], [-1.923, 5.552, -1.963], [-7.693, 2.221, -1.963], [-9.616, 5.552, -1.963], [-1.923, 3.331, -1.178], [-3.846, 6.662, -1.178], [-9.616, 3.331, -1.178], [0.0, 6.662, -1.178], [-5.77, 3.331, -1.178], [-7.693, 6.662, -1.178], [-1.923, 3.331, 1.178], [-3.846, 6.662, 1.178], [-9.616, 3.331, 1.178], [0.0, 6.662, 1.178], [-5.77, 3.331, 1.178], [-7.693, 6.662, 1.178], [0.0, 4.442, 1.963], [-1.923, 1.11, 1.963], [-7.693, 4.442, 1.963], [-9.616, 1.11, 1.963], [-3.846, 4.442, 1.963], [-5.77, 1.11, 1.963], [0.0, 4.442, 4.318], [-1.923, 1.11, 4.318], [-7.693, 4.442, 4.318], [-9.616, 1.11, 4.318], [-3.846, 4.442, 4.318], [-5.77, 1.11, 4.318], [-9.616, 5.552, 5.104], [0.0, 2.221, 5.104], [-5.77, 5.552, 5.104], [-7.693, 2.221, 5.104], [-1.923, 5.552, 5.104], [-3.846, 2.221, 5.104], [-7.697, 2.199, 7.452], [-0.012, 2.224, 7.461], [-3.847, 2.219, 7.461], [-1.927, 5.545, 7.462], [-9.606, 5.551, 7.47], [-5.793, 5.553, 7.47], [-9.612, 3.317, 8.221], [-5.783, 3.32, 8.221], [-11.538, -0.001, 8.234], [-3.858, 6.656, 8.234], [-1.932, 3.332, 8.286], [-7.701, 0.006, 8.329], [-9.602, 3.314, 10.564], [-5.805, 3.316, 10.565], [-11.534, 0.002, 10.592], [-3.874, 0.001, 10.591], [-1.935, 3.326, 10.674], [-7.704, 0.014, 10.738], [-11.503, 4.442, 11.354], [-3.906, 4.443, 11.356], [-1.935, 1.078, 11.374], [-7.705, 4.413, 11.445], [-9.683, 1.14, 11.502], [-5.726, 1.141, 11.496], [-7.705, 4.221, 13.809], [-10.732, 4.371, 13.858], [-4.666, 4.386, 13.865], [-4.989, 1.35, 13.807], [-10.426, 1.345, 13.816], [-1.927, 1.114, 13.976], [-7.707, 1.258, 14.19], [-9.17, 5.943, 15.652], [-6.22, 5.96, 15.659], [-3.348, 6.062, 15.668], [-0.519, 6.04, 15.66], [-0.509, 2.797, 15.752], [-3.356, 2.792, 15.741], [-9.177, 2.975, 16.061], [-6.241, 2.97, 16.037], [-4.8, 1.018, 17.67], [-10.586, 0.979, 17.636], [-7.688, 0.885, 17.618], [-1.935, 1.057, 17.692], [-4.731, 4.567, 17.848], [-10.655, 4.608, 17.888], [-7.692, 4.586, 17.962], [-1.924, 4.449, 17.735], [-6.223, 2.647, 19.595], [-0.474, 2.656, 19.598], [-3.381, 2.707, 19.67], [-9.098, 2.615, 19.54], [-3.309, -0.507, 19.774], [-9.134, -0.421, 19.907], [-6.216, -0.459, 19.848], [-0.469, -0.449, 19.846], [-4.768, 4.42, 21.712], [-10.544, 4.276, 21.481], [-7.577, 4.255, 21.549], [-1.957, 4.296, 21.589], [-4.753, 1.15, 21.746], [-10.546, 1.311, 21.825], [-7.646, 1.227, 21.806], [-1.893, 1.187, 21.775]]}, "structure_relaxed_in_r2scan": {"lattice_angstrom": [[0.0, 6.662, 0.0], [-11.539, 0.0, 0.0], [0.985, 2.298, 39.371]], "species": ["Au", "Au", "Au", "Au", "Au", "Au", "Au", "Au", "In", "In", "Au", "Au", "In", "In", "Au", "Si", "Si", "Si", "Si", "Si", "Si", "Si", "Si", "Si", "Si", "Si", "Si", "Si", "Si", "Si", "Si", "Si", "Si", "Si", "Si", "Si", "Si", "Si", "Si", "Si", "Si", "Si", "Si", "Si", "Si", "Si", "Si", "Si", "Si", "Si", "Si", "Si", "Si", "Si", "Si", "Si", "Si", "Si", "Si", "Si", "Si", "Si", "Si", "Si", "Si", "Si", "Si", "Si", "Si", "Si", "Si", "Si", "Si", "Si", "Si", "Si", "Si", "Si", "Si", "Si", "Si", "Si", "Si", "Si", "Si", "Si", "Si", "Si", "Si", "Si", "Si", "Si", "Si", "Si", "Si", "Si", "Si", "Si", "Si", "Si", "Si", "Si", "Si", "Si", "Si", "Si", "Si", "Si", "Si", "Si", "Si", "Au", "In", "In", "Au", "Au", "In", "In", "Au", "Au", "Au", "Au", "Au", "Au", "Au", "Au", "In", "In", "Au", "Au", "Au", "Au", "In", "In", "Au", "Au", "Au", "Au", "Au", "Au", "Au", "Au", "In", "In", "Au", "Au", "Au", "Au", "In", "In"], "cartesian_positions_angstrom": [[-1.461, 3.651, -16.05], [-10.051, 3.664, -16.087], [-4.343, 3.885, -15.698], [-7.179, 3.901, -15.702], [-7.177, 0.607, -15.623], [-4.336, 0.586, -15.639], [-1.473, 0.712, -15.628], [-10.042, 0.723, -15.616], [-11.53, 5.374, -14.175], [-5.762, 5.587, -13.9], [-8.83, 5.309, -13.778], [-2.7, 5.326, -13.786], [-8.473, 2.307, -13.825], [-3.045, 2.29, -13.83], [-11.518, 2.461, -13.815], [-1.972, 5.517, -11.476], [-9.56, 5.518, -11.471], [-11.532, 2.241, -11.442], [-5.76, 5.579, -11.317], [-3.789, 2.217, -11.333], [-7.736, 2.22, -11.327], [-11.536, 6.643, -10.742], [-5.761, 3.323, -10.666], [-3.817, 6.659, -10.576], [-7.708, 6.659, -10.582], [-1.887, 3.342, -10.563], [-9.641, 3.342, -10.561], [-11.536, 6.656, -8.33], [-5.765, 3.325, -8.282], [-7.697, 6.666, -8.226], [-3.836, 6.666, -8.224], [-9.623, 3.342, -8.216], [-1.907, 3.34, -8.219], [-9.632, 1.106, -7.472], [-1.901, 1.105, -7.471], [-5.767, 1.112, -7.464], [-7.683, 4.437, -7.465], [-3.848, 4.436, -7.465], [-11.536, 4.461, -7.454], [-5.77, 1.11, -5.104], [-7.693, 4.442, -5.104], [-1.923, 1.11, -5.104], [-3.846, 4.442, -5.104], [-9.616, 1.11, -5.104], [0.0, 4.442, -5.104], [-3.846, 2.221, -4.318], [-5.77, 5.552, -4.318], [0.0, 2.221, -4.318], [-1.923, 5.552, -4.318], [-7.693, 2.221, -4.318], [-9.616, 5.552, -4.318], [-3.846, 2.221, -1.963], [-5.77, 5.552, -1.963], [0.0, 2.221, -1.963], [-1.923, 5.552, -1.963], [-7.693, 2.221, -1.963], [-9.616, 5.552, -1.963], [-1.923, 3.331, -1.178], [-3.846, 6.662, -1.178], [-9.616, 3.331, -1.178], [0.0, 6.662, -1.178], [-5.77, 3.331, -1.178], [-7.693, 6.662, -1.178], [-1.923, 3.331, 1.178], [-3.846, 6.662, 1.178], [-9.616, 3.331, 1.178], [0.0, 6.662, 1.178], [-5.77, 3.331, 1.178], [-7.693, 6.662, 1.178], [0.0, 4.442, 1.963], [-1.923, 1.11, 1.963], [-7.693, 4.442, 1.963], [-9.616, 1.11, 1.963], [-3.846, 4.442, 1.963], [-5.77, 1.11, 1.963], [0.0, 4.442, 4.318], [-1.923, 1.11, 4.318], [-7.693, 4.442, 4.318], [-9.616, 1.11, 4.318], [-3.846, 4.442, 4.318], [-5.77, 1.11, 4.318], [-9.616, 5.552, 5.104], [0.0, 2.221, 5.104], [-5.77, 5.552, 5.104], [-7.693, 2.221, 5.104], [-1.923, 5.552, 5.104], [-3.846, 2.221, 5.104], [-7.696, 2.197, 7.456], [-0.009, 2.221, 7.467], [-3.846, 2.222, 7.467], [-1.926, 5.546, 7.466], [-9.6, 5.552, 7.474], [-5.792, 5.553, 7.473], [-9.608, 3.316, 8.22], [-5.786, 3.318, 8.223], [-11.535, -0.009, 8.231], [-3.856, 6.653, 8.228], [-1.928, 3.332, 8.284], [-7.696, 0.002, 8.333], [-9.591, 3.311, 10.566], [-5.805, 3.312, 10.569], [-11.523, -0.005, 10.588], [-3.874, -0.005, 10.582], [-1.931, 3.329, 10.67], [-7.695, 0.009, 10.747], [-11.496, 4.433, 11.335], [-3.902, 4.436, 11.34], [-1.931, 1.074, 11.33], [-7.699, 4.41, 11.452], [-9.671, 1.134, 11.477], [-5.72, 1.135, 11.483], [-7.715, 4.184, 13.827], [-10.76, 4.34, 13.837], [-4.637, 4.356, 13.842], [-4.994, 1.341, 13.794], [-10.396, 1.353, 13.786], [-1.931, 1.056, 13.917], [-7.7, 1.257, 14.193], [-9.189, 5.91, 15.635], [-6.209, 5.921, 15.641], [-3.347, 6.044, 15.659], [-0.513, 6.028, 15.64], [-0.505, 2.732, 15.721], [-3.349, 2.749, 15.719], [-9.172, 2.959, 16.109], [-6.231, 2.976, 16.066], [-4.8, 0.996, 17.638], [-10.579, 0.922, 17.6], [-7.691, 0.852, 17.582], [-1.922, 1.015, 17.665], [-4.728, 4.576, 17.907], [-10.669, 4.614, 17.95], [-7.702, 4.622, 17.985], [-1.92, 4.425, 17.72], [-6.229, 2.632, 19.518], [-0.476, 2.613, 19.545], [-3.386, 2.678, 19.625], [-9.107, 2.6, 19.459], [-3.31, -0.448, 19.772], [-9.127, -0.378, 19.947], [-6.218, -0.39, 19.855], [-0.467, -0.404, 19.883], [-4.776, 4.48, 21.681], [-10.536, 4.27, 21.414], [-7.568, 4.282, 21.452], [-1.968, 4.319, 21.486], [-4.776, 1.228, 21.727], [-10.545, 1.38, 21.821], [-7.656, 1.318, 21.797], [-1.9, 1.247, 21.756]]}}, {"contact_face": "(101)", "contact_strains_percent": [-4.3, -4.8], "area_angstrom2": 76.9, "formula": "Au38In16Si96", "electron_barrier_eV": 0.77, "hole_barrier_eV": 0.35, "interface_energy_J_per_m2": 0.3, "k_mesh": [4, 2, 1], "largest_force_eV_per_angstrom": 0.055, "relaxation_settled": true, "thickest_mixed_layer_angstrom": 0.0, "contact_atoms": 54, "contact_atoms_over_3.6_angstrom_from_the_semiconductors": 40, "structure_from_the_learned_potential": {"lattice_angstrom": [[0.0, 6.662, 0.0], [-11.539, 0.0, 0.0], [0.902, -1.069, 39.435]], "species": ["Au", "Au", "Au", "Au", "Au", "Au", "Au", "Au", "In", "In", "Au", "Au", "In", "In", "Au", "Si", "Si", "Si", "Si", "Si", "Si", "Si", "Si", "Si", "Si", "Si", "Si", "Si", "Si", "Si", "Si", "Si", "Si", "Si", "Si", "Si", "Si", "Si", "Si", "Si", "Si", "Si", "Si", "Si", "Si", "Si", "Si", "Si", "Si", "Si", "Si", "Si", "Si", "Si", "Si", "Si", "Si", "Si", "Si", "Si", "Si", "Si", "Si", "Si", "Si", "Si", "Si", "Si", "Si", "Si", "Si", "Si", "Si", "Si", "Si", "Si", "Si", "Si", "Si", "Si", "Si", "Si", "Si", "Si", "Si", "Si", "Si", "Si", "Si", "Si", "Si", "Si", "Si", "Si", "Si", "Si", "Si", "Si", "Si", "Si", "Si", "Si", "Si", "Si", "Si", "Si", "Si", "Si", "Si", "Si", "Si", "Au", "In", "In", "Au", "Au", "In", "In", "Au", "Au", "Au", "Au", "Au", "Au", "Au", "Au", "In", "In", "Au", "Au", "Au", "Au", "In", "In", "Au", "Au", "Au", "Au", "Au", "Au", "Au", "Au", "In", "In", "Au", "Au", "Au", "Au", "In", "In"], "cartesian_positions_angstrom": [[-1.441, 0.676, -15.672], [-10.066, 0.665, -15.694], [-7.187, 0.551, -15.684], [-4.328, 0.579, -15.657], [-1.45, 3.708, -16.018], [-10.057, 3.696, -16.001], [-4.33, 3.861, -15.743], [-7.177, 3.864, -15.734], [0.018, 5.392, -14.135], [-5.751, 5.538, -13.965], [-8.793, 5.367, -13.808], [-2.714, 5.357, -13.811], [-8.49, 2.247, -13.883], [-3.006, 2.277, -13.87], [-11.523, 2.41, -13.813], [-1.964, 5.52, -11.493], [-9.554, 5.52, -11.494], [-11.53, 2.241, -11.446], [-5.759, 5.58, -11.369], [-7.732, 2.217, -11.367], [-3.785, 2.217, -11.364], [-5.759, 3.33, -10.676], [-11.528, 6.646, -10.724], [-9.631, 3.342, -10.568], [-1.887, 3.344, -10.564], [-3.818, 6.66, -10.589], [-7.701, 6.662, -10.589], [-11.533, 6.657, -8.32], [-5.764, 3.328, -8.286], [-9.618, 3.341, -8.223], [-1.908, 3.341, -8.219], [-3.834, 6.666, -8.234], [-7.693, 6.666, -8.234], [-1.902, 1.108, -7.468], [-9.625, 1.108, -7.468], [-7.682, 4.441, -7.461], [-3.847, 4.44, -7.462], [-5.764, 1.115, -7.462], [-11.532, 4.461, -7.452], [-5.77, 1.11, -5.104], [-7.693, 4.442, -5.104], [-1.923, 1.11, -5.104], [-3.846, 4.442, -5.104], [-9.616, 1.11, -5.104], [0.0, 4.442, -5.104], [-3.846, 2.221, -4.318], [-5.77, 5.552, -4.318], [0.0, 2.221, -4.318], [-1.923, 5.552, -4.318], [-7.693, 2.221, -4.318], [-9.616, 5.552, -4.318], [-3.846, 2.221, -1.963], [-5.77, 5.552, -1.963], [0.0, 2.221, -1.963], [-1.923, 5.552, -1.963], [-7.693, 2.221, -1.963], [-9.616, 5.552, -1.963], [-1.923, 3.331, -1.178], [-3.846, 6.662, -1.178], [-9.616, 3.331, -1.178], [0.0, 6.662, -1.178], [-5.77, 3.331, -1.178], [-7.693, 6.662, -1.178], [-1.923, 3.331, 1.178], [-3.846, 6.662, 1.178], [-9.616, 3.331, 1.178], [0.0, 6.662, 1.178], [-5.77, 3.331, 1.178], [-7.693, 6.662, 1.178], [0.0, 4.442, 1.963], [-1.923, 1.11, 1.963], [-7.693, 4.442, 1.963], [-9.616, 1.11, 1.963], [-3.846, 4.442, 1.963], [-5.77, 1.11, 1.963], [0.0, 4.442, 4.318], [-1.923, 1.11, 4.318], [-7.693, 4.442, 4.318], [-9.616, 1.11, 4.318], [-3.846, 4.442, 4.318], [-5.77, 1.11, 4.318], [-9.616, 5.552, 5.104], [0.0, 2.221, 5.104], [-5.77, 5.552, 5.104], [-7.693, 2.221, 5.104], [-1.923, 5.552, 5.104], [-3.846, 2.221, 5.104], [-1.93, 5.533, 7.451], [-9.617, 5.554, 7.461], [-7.7, 2.217, 7.463], [-5.782, 5.554, 7.461], [-3.838, 2.223, 7.468], [-0.022, 2.223, 7.468], [-9.63, 3.328, 8.233], [-5.77, 3.328, 8.234], [-3.845, 6.652, 8.222], [-0.016, 6.652, 8.22], [-7.7, 6.666, 8.287], [-1.93, 3.337, 8.32], [-5.764, 3.332, 10.588], [-9.643, 3.332, 10.587], [-3.833, 6.651, 10.566], [-0.034, 6.651, 10.563], [-7.703, 6.663, 10.676], [-1.934, 3.345, 10.723], [-5.731, 1.114, 11.366], [-9.677, 1.115, 11.363], [-7.704, 4.413, 11.365], [-1.933, 1.088, 11.441], [-11.498, 4.474, 11.487], [-3.909, 4.472, 11.487], [-1.939, 0.931, 13.807], [-4.961, 1.082, 13.875], [-10.458, 1.058, 13.868], [-4.672, 4.634, 13.797], [-10.754, 4.643, 13.802], [-7.716, 4.452, 13.962], [-1.942, 4.583, 14.129], [-6.283, 6.124, 15.726], [-9.134, 6.123, 15.738], [-0.474, 6.274, 16.009], [-3.402, 6.284, 15.988], [-9.128, 2.741, 15.654], [-6.272, 2.773, 15.674], [-3.397, 2.66, 15.698], [-0.476, 2.651, 15.679], [-4.824, 4.392, 17.708], [-10.587, 4.346, 17.677], [-1.947, 4.293, 17.668], [-7.7, 4.4, 17.696], [-4.904, 1.224, 17.822], [-10.524, 1.247, 17.828], [-1.945, 1.258, 17.91], [-7.71, 1.138, 17.689], [-6.297, 2.832, 19.762], [-0.489, 2.882, 19.858], [-3.408, 2.857, 19.827], [-9.146, 2.836, 19.794], [-6.257, 6.074, 19.666], [-0.525, 6.02, 19.571], [-3.409, 6.068, 19.638], [-9.144, 6.044, 19.603], [-4.845, 1.114, 21.741], [-10.613, 0.984, 21.517], [-2.025, 0.993, 21.596], [-7.65, 1.02, 21.6], [-4.853, 4.508, 21.725], [-10.61, 4.619, 21.76], [-1.97, 4.567, 21.754], [-7.734, 4.523, 21.722]]}, "structure_relaxed_in_r2scan": {"lattice_angstrom": [[0.0, 6.662, 0.0], [-11.539, 0.0, 0.0], [0.911, -1.005, 39.374]], "species": ["Au", "Au", "Au", "Au", "Au", "Au", "Au", "Au", "In", "In", "Au", "Au", "In", "In", "Au", "Si", "Si", "Si", "Si", "Si", "Si", "Si", "Si", "Si", "Si", "Si", "Si", "Si", "Si", "Si", "Si", "Si", "Si", "Si", "Si", "Si", "Si", "Si", "Si", "Si", "Si", "Si", "Si", "Si", "Si", "Si", "Si", "Si", "Si", "Si", "Si", "Si", "Si", "Si", "Si", "Si", "Si", "Si", "Si", "Si", "Si", "Si", "Si", "Si", "Si", "Si", "Si", "Si", "Si", "Si", "Si", "Si", "Si", "Si", "Si", "Si", "Si", "Si", "Si", "Si", "Si", "Si", "Si", "Si", "Si", "Si", "Si", "Si", "Si", "Si", "Si", "Si", "Si", "Si", "Si", "Si", "Si", "Si", "Si", "Si", "Si", "Si", "Si", "Si", "Si", "Si", "Si", "Si", "Si", "Si", "Si", "Au", "In", "In", "Au", "Au", "In", "In", "Au", "Au", "Au", "Au", "Au", "Au", "Au", "Au", "In", "In", "Au", "Au", "Au", "Au", "In", "In", "Au", "Au", "Au", "Au", "Au", "Au", "Au", "Au", "In", "In", "Au", "Au", "Au", "Au", "In", "In"], "cartesian_positions_angstrom": [[-1.458, 0.702, -15.635], [-10.06, 0.697, -15.65], [-7.186, 0.556, -15.652], [-4.327, 0.567, -15.62], [-1.463, 3.672, -16.062], [-10.05, 3.661, -16.027], [-4.336, 3.904, -15.699], [-7.172, 3.888, -15.693], [0.012, 5.37, -14.15], [-5.759, 5.576, -13.893], [-8.816, 5.354, -13.784], [-2.691, 5.337, -13.774], [-8.47, 2.265, -13.847], [-3.042, 2.295, -13.837], [-11.542, 2.45, -13.812], [-1.966, 5.522, -11.465], [-9.556, 5.522, -11.475], [-11.533, 2.241, -11.437], [-5.766, 5.581, -11.313], [-7.737, 2.219, -11.342], [-3.788, 2.222, -11.333], [-5.765, 3.324, -10.668], [-11.53, 6.645, -10.736], [-9.639, 3.344, -10.568], [-1.885, 3.344, -10.562], [-3.819, 6.663, -10.58], [-7.71, 6.662, -10.577], [-11.535, 6.655, -8.324], [-5.765, 3.324, -8.28], [-9.622, 3.34, -8.222], [-1.908, 3.341, -8.216], [-3.834, 6.666, -8.225], [-7.696, 6.666, -8.225], [-1.901, 1.107, -7.471], [-9.63, 1.107, -7.47], [-7.684, 4.437, -7.464], [-3.848, 4.437, -7.464], [-5.765, 1.111, -7.463], [-11.534, 4.46, -7.454], [-5.77, 1.11, -5.104], [-7.693, 4.442, -5.104], [-1.923, 1.11, -5.104], [-3.846, 4.442, -5.104], [-9.616, 1.11, -5.104], [0.0, 4.442, -5.104], [-3.846, 2.221, -4.318], [-5.77, 5.552, -4.318], [0.0, 2.221, -4.318], [-1.923, 5.552, -4.318], [-7.693, 2.221, -4.318], [-9.616, 5.552, -4.318], [-3.846, 2.221, -1.963], [-5.77, 5.552, -1.963], [0.0, 2.221, -1.963], [-1.923, 5.552, -1.963], [-7.693, 2.221, -1.963], [-9.616, 5.552, -1.963], [-1.923, 3.331, -1.178], [-3.846, 6.662, -1.178], [-9.616, 3.331, -1.178], [0.0, 6.662, -1.178], [-5.77, 3.331, -1.178], [-7.693, 6.662, -1.178], [-1.923, 3.331, 1.178], [-3.846, 6.662, 1.178], [-9.616, 3.331, 1.178], [0.0, 6.662, 1.178], [-5.77, 3.331, 1.178], [-7.693, 6.662, 1.178], [0.0, 4.442, 1.963], [-1.923, 1.11, 1.963], [-7.693, 4.442, 1.963], [-9.616, 1.11, 1.963], [-3.846, 4.442, 1.963], [-5.77, 1.11, 1.963], [0.0, 4.442, 4.318], [-1.923, 1.11, 4.318], [-7.693, 4.442, 4.318], [-9.616, 1.11, 4.318], [-3.846, 4.442, 4.318], [-5.77, 1.11, 4.318], [-9.616, 5.552, 5.104], [0.0, 2.221, 5.104], [-5.77, 5.552, 5.104], [-7.693, 2.221, 5.104], [-1.923, 5.552, 5.104], [-3.846, 2.221, 5.104], [-1.928, 5.532, 7.455], [-9.615, 5.555, 7.465], [-7.697, 2.217, 7.464], [-5.778, 5.556, 7.465], [-3.832, 2.224, 7.471], [-0.022, 2.223, 7.471], [-9.628, 3.325, 8.229], [-5.767, 3.326, 8.228], [-3.839, 6.652, 8.224], [-0.014, 6.651, 8.219], [-7.697, 6.667, 8.284], [-1.928, 3.336, 8.326], [-5.753, 3.327, 10.581], [-9.644, 3.326, 10.585], [-3.823, 6.646, 10.571], [-0.038, 6.646, 10.566], [-7.697, 6.665, 10.672], [-1.933, 3.344, 10.739], [-5.725, 1.108, 11.347], [-9.674, 1.105, 11.34], [-7.697, 4.408, 11.322], [-1.929, 1.086, 11.446], [-11.497, 4.467, 11.471], [-3.907, 4.468, 11.48], [-1.918, 0.871, 13.821], [-4.99, 1.052, 13.854], [-10.416, 1.026, 13.846], [-4.644, 4.644, 13.79], [-10.774, 4.664, 13.779], [-7.703, 4.404, 13.905], [-1.935, 4.596, 14.16], [-6.288, 6.085, 15.706], [-9.129, 6.066, 15.715], [-0.462, 6.291, 16.074], [-3.406, 6.304, 16.037], [-9.131, 2.74, 15.633], [-6.277, 2.75, 15.661], [-3.406, 2.613, 15.666], [-0.46, 2.608, 15.649], [-4.827, 4.36, 17.659], [-10.601, 4.287, 17.621], [-1.945, 4.239, 17.621], [-7.713, 4.364, 17.673], [-4.904, 1.25, 17.884], [-10.499, 1.286, 17.9], [-1.933, 1.3, 17.952], [-7.706, 1.121, 17.684], [-6.3, 2.892, 19.77], [-0.498, 2.938, 19.915], [-3.405, 2.934, 19.85], [-9.15, 2.908, 19.845], [-6.251, 6.042, 19.622], [-0.515, 5.988, 19.485], [-3.402, 6.021, 19.553], [-9.148, 5.993, 19.545], [-4.846, 1.162, 21.713], [-10.618, 0.971, 21.442], [-2.053, 0.986, 21.495], [-7.648, 1.024, 21.506], [-4.839, 4.577, 21.715], [-10.606, 4.698, 21.778], [-1.952, 4.654, 21.774], [-7.724, 4.584, 21.73]]}}], "notes_on_the_results": {"notes": ["at hole barriers under 0.25 eV the Fermi level is inside r²SCAN's own valence band, whose holes may hold the barrier up", "the search could add or remove atoms at the chemical potentials given, as if from a reservoir, and the interface energy includes what that gained; had the two crystals been their only source, with pure elements left over, the same cells would give 0.41 J/m², or less if those elements reacted in turn"]}, "run_times": ["structure search with the learned potential PET-MAD, 6 runs (150 to 231 atoms): 799 to 1,224 s each on 16 vCPUs (AMD EPYC).", "r²SCAN relaxation in our DFT code, 4 runs (150 to 231 atoms): 165 to 365 s each on 16 vCPUs (AMD EPYC, Intel Xeon).", "r²SCAN single point in our DFT code (231 atoms): 660 s on 60 vCPUs (AMD EPYC).", "r²SCAN single point in our DFT code (228 atoms): 299 s on 60 vCPUs (AMD EPYC).", "r²SCAN single point in our DFT code, 2 runs (150 atoms): 98 to 137 s each on 16 vCPUs (AMD EPYC, Intel Xeon)."]}